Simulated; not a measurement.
{"formula": "Rh4CuGa3", "space_group": "R-3m", "property": "electric field gradients and quadrupole couplings", "method": {"name": "r²SCAN", "program": "dft", "known_error": "In our tests on 74 crystals, 83 quadrupole couplings of various elements lay typically 10% from the measured ones, and within 25% four times in five, though small ones can be far off."}, "notes": ["The gradients are for atoms at rest. Vzz is the tensor's principal value of largest size. A coupling is the size of eQVzz/h, for the isotope's tabulated quadrupole moment Q (Stone, IAEA, INDC(NDS)-0833, 2021). A site's number counts its element's sites in the structure's order."], "values": {"sites": {"Rh1": {"Vzz_1e21_V_per_m2": -1.51, "asymmetry": 0.0}, "Rh2": {"Vzz_1e21_V_per_m2": 2.22, "asymmetry": 0.0}, "Cu": {"Vzz_1e21_V_per_m2": -0.44, "asymmetry": 0.0, "Vzz_axis": "along c (towards a neighbouring Rh)", "isotope": "63Cu", "quadrupole_coupling_size_MHz": 2.33, "highest_NQR_line_MHz": 1.16}, "Ga1": {"Vzz_1e21_V_per_m2": -0.74, "asymmetry": 0.0, "isotope": "69Ga", "quadrupole_coupling_size_MHz": 3.04, "highest_NQR_line_MHz": 1.52}, "Ga2": {"Vzz_1e21_V_per_m2": 0.96, "asymmetry": 0.0, "isotope": "69Ga", "quadrupole_coupling_size_MHz": 3.98, "highest_NQR_line_MHz": 1.99}}}, "structure": {"cell": {"a": 4.215, "c": 20.705}, "sites": [["Rh", "6c", 0, 0, 0.1271], ["Rh", "6c", 0, 0, 0.3777], ["Cu", "3a", 0, 0, 0], ["Ga", "3b", 0, 0, 0.5], ["Ga", "6c", 0, 0, 0.2544]], "relaxed_in": "r²SCAN", "starting_structure": "a guess, made by putting other elements into another crystal's structure, and relaxing or resizing it with learned potentials"}, "ground_state": {"method": "r²SCAN", "program": "dft", "energy_above_hull_meV_per_atom": 0, "magnetic_order": "none"}, "notes_on_the_results": {"notes": ["By Löwdin's projections, Cu's d orbitals hold 9.72 electrons, and dxy + dx²−y² − (dxz + dyz)/2 − dz² is −0.01, with z along the axis of Vzz. These counts move charge from anions to cations, so they compare only between sites with like neighbours, and to about 0.03 electron. A positive imbalance makes Vzz more positive, but uneven p orbitals, which aren't counted, often outweigh it.", "At Rh1, Rh2, Ga1 and Ga2, a coarser mesh of k-points may change the gradient by up to a quarter, or by 0.04 × 10²¹ V/m² where it is small."]}, "run_times": {"this_property": ["r²SCAN single point with electric field gradients, 2 runs (8 atoms): 14 s (2,025 k-points) and 21 s (4,000 k-points) on 16 vCPUs (AMD EPYC).", "r²SCAN single point (8 atoms, 864 k-points): 28 s on 4 vCPUs (AMD EPYC).", "Together these used 11 vCPU-minutes."]}}